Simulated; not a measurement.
{"formula": "SrCeTcN4", "space_group": "P2_1/m", "property": "refractive index and optical absorption", "method": {"name": "r²SCAN by independent particles, moved to HSE06's gap, without excitons, local fields, phonons or spin–orbit coupling", "program": "dft", "known_error": "We have no test on magnets, and in our tests on 54 other crystals with direct gaps over 1.2 eV, it missed the refractive index measured below the gap by 3% on average."}, "notes": ["Spin–orbit coupling, which is left out, splits a partly filled f shell, and may change the gap and this spectrum markedly.", "The onsets share the error of HSE06's gap. We have no test on such magnets, and in our tests on 44 magnetic insulators of 3d metals HSE06 missed the measured gap by 0.7 eV on average.", "The remaining notes are on the crystal's structure and ground state.", "r²SCAN leaves the 4f electron of trivalent Ce at the Fermi level, which can make an insulator a metal. A partly filled 4f shell has several states in r²SCAN, and a calculation can end in one that is up to 0.1 eV per atom above the lowest.", "Beside the open 4f shell of trivalent Ce, Eu or Yb, the gap in r²SCAN usually opens at the 4f levels, and was 4 to 8 times too narrow in our tests on five oxides.", "r²SCAN can choose the wrong magnetic order, or give one to a crystal that really has none."], "caution": "Some of these results are doubtful; see the notes after them.", "structure": {"cell": {"a": 6.051, "b": 5.773, "c": 7.078, "beta": 106.69}, "sites": [["Sr", "2e", 0.2148, 0.25, 0.4259], ["Ce", "2e", 0.2864, 0.25, 0.9452], ["Tc", "2e", 0.7462, 0.25, 0.8145], ["N", "2e", 0.9264, 0.25, 0.0619], ["N", "2e", 0.936, 0.25, 0.6582], ["N", "4f", 0.4486, 0.5049, 0.2222]], "relaxed_in": "r²SCAN", "starting_structure": "a calculated one from the Alexandria database"}, "values": {"refractive_index_at_long_wavelengths": 2.52, "electronic_permittivity": 6.37, "refractive_index_at_589_nm": 2.83, "refractive_index_at_589_nm_by_polarisation": {"at 36° from c": 2.54, "along b": 2.71, "at 19° from a": 3.23}, "birefringence_at_long_wavelengths": 0.214, "birefringence_at_589_nm": 0.695, "abbe_number": null, "onset_of_direct_absorption_at_1_per_μm_eV": 1.9, "onset_above_band_gap_eV": 0.12, "onset_of_direct_absorption_at_10_per_μm_eV": 1.97, "direct_absorption_at_589_nm_per_μm": 12, "efficiency_of_an_ideal_solar_cell_0.5_μm_thick_by_direct_absorption_percent": 22.9}, "ground_state": {"method": "r²SCAN", "program": "dft", "energy_above_hull_meV_per_atom": 37, "magnetic_order": "antiferromagnetic", "kind_of_order_is_decided_in_this_method": false}, "notes_on_the_results": {"notes": ["Every transition is moved up by 1.60 eV, which makes the least direct gap 1.90 eV, as in HSE06. The band gap in HSE06 is 1.77 eV, and without phonons nothing is absorbed between the two.", "The transition across r²SCAN's least direct gap, at Γ, is forbidden or nearly so: its Kane energy 2|p|²/m is under 0.01 eV. No transition at that point up to 3.0 eV higher has a mean Kane energy of 1 eV. But absorption is strong just above that gap, so the transition across the least direct gap doesn't describe the edge.", "The polarisations' onsets lie close together: their spread, from where one reaches 1 per μm to where all do, is 0.02 eV.", "Up to 9 eV, the mean ε₂, smoothed by 0.1 eV, has peaks of 3.2 at 2.1 eV, 7.2 at 5.4 eV and 7.1 at 8.5 eV.", "Light of 589 nm lies above the direct gap, so the index there is the real part of a complex one, which we haven't tested and which can change fast with the wavelength. The mean index doesn't rise from 656 nm to 486, where it is 3.14 and 2.46, so it has no Abbe number.", "Sunlight (AM1.5G) offers 20.4 mA/cm² above the band gap of 1.77 eV, of which a film 500 nm thick on a mirror, with no reflection at its front, absorbs 16.9 by direct transitions. With only the radiative loss of a perfect absorber with that gap, a film's efficiency would be 22.9%. That is as uncertain as the absorption near the edge.", "The shift exceeds the gap that it corrects, so the strength of the absorption near the edge is uncertain. Where that absorption is strong, the index is uncertain too, even at long wavelengths. In a magnet one shift for all transitions is crude, and those within an ion's own shell, which colour many such crystals, are missing. r²SCAN misplaces the f levels of Ce, so the transitions from or to them are unreliable.", "The remaining notes are on the crystal's structure and ground state.", "The magnetic order is undecided, since the states that were compared may fill their orbitals differently."]}, "run_times": {"this_property": ["HSE06 single point with band energies (14 atoms, 30 k-points, bands at 6 k-points, spin-polarised): 5.7 min on 16 vCPUs (Intel Xeon).", "r²SCAN single point with independent-particle optics, 2 runs (14 atoms, 160 k-points, spin-polarised): 5.7 min (1 k-point for the optics, 61 empty bands) and 19 min (93 empty bands, k·p interpolation between the k-points) on 16 vCPUs (Intel Xeon).", "Together these used 8.1 vCPU-hours."]}}